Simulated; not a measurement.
{"formula": "BiCuS2", "space_group": "Pnma", "property": "point defect", "of": {"defect": "Ho on Bi's site"}, "method": {"name": "HSE06 supercell at one k-point, with the atoms held where r²SCAN+rVV10 left them after a search in PBEsol, and corrected for its size, with the 4f electrons of Ho held in the core, as many as Ho³⁺ has", "program": "VASP 6.6.1, with our DFT code for the band gap and the permittivities, and pydefect 0.10.1 for the correction", "known_error": "This sort of defect wasn't checked systematically, but donors' levels deeper than 0.1 eV were 0.3 eV from measured ones on average, and anion vacancies' 0.5 eV; any level at which the 4f shell of Ho gains or loses an electron is missing, and so is any charge that needs one."}, "notes": ["Charges from +2 to −2 were calculated, in a supercell of 64 atoms whose images lie 9.9 Å apart. There, at one mean-value k-point, away from Γ, VASP relaxed 17 defect structures with PBEsol, and then, with r²SCAN+rVV10, the best at each charge that the defect held. A relaxation stops, often at its first step in the second functional, once it is predicted to gain under 4 meV more in the first or 8 meV in the second, and that gain is counted. One that runs out of steps may have up to 50 meV left. The size correction (after Kumagai and Oba) uses a static permittivity of 17 to 38 by axis.", "The 4f electrons of Ho are held in the core, so any band edge, level or trapping that they would bring is left out.", "An electron that might trap itself beside it wasn't sought. Only the nearest neighbours are listed, so longer bonds may be left out.", "The remaining notes are on the crystal's structure and ground state.", "r²SCAN+rVV10 puts Cu's and Ag's filled d levels too high, so such a compound's gap is typically 0.6 to 1.1 eV too narrow, and can close.", "With spin–orbit coupling a gap in r²SCAN+rVV10 is usually too narrow, so it needn't be nearer the real one than the gap without."], "values": {"host_band_gap_eV": 1.3, "stable_charges": [0], "transition_levels": []}, "structure": {"cell": {"a": 6.18, "b": 3.891, "c": 14.362}, "sites": [["Bi", "4c", 0.2323, 0.25, 0.0623], ["Cu", "4c", 0.2443, 0.25, 0.8285], ["S", "4c", 0.1389, 0.25, 0.4011], ["S", "4c", 0.377, 0.25, 0.6804]], "relaxed_in": "r²SCAN+rVV10", "starting_structure": "a measured one from the Crystallography Open Database"}, "ground_state": {"method": "r²SCAN+rVV10", "program": "our DFT code", "energy_above_hull_meV_per_atom": 0, "magnetic_order": "none"}, "notes_on_the_results": {"notes": ["VASP then ran HSE06 on one of the defect's structures and on the perfect cell, with the atoms held. Those are the states that were stable in r²SCAN or might become so, and the hybrid hasn't tested any other charge. The valence-band top is the perfect cell's highest level, moved by r²SCAN's step from its k-point to the true top, and the gap of 1.3 eV is HSE06's by our DFT code. These values leave out spin–orbit coupling, which narrows the ground state's gap by 0.17 eV.", "The defect is neutral at every Fermi level, with no level found in the gap. No positive state was found to be stable in the gap. No negative state was found to be stable in the gap.", "Counting from the valence-band top, the study from r²SCAN+rVV10's energies, in the same gap, has no level in the gap.", "At a charge of 0, it has 5 S at 2.55 to 2.81 Å, where Bi had 5 S at 2.57 to 3.13 Å, and lies 0.3 Å off the site."]}, "run_times": {"this_property": ["Our DFT code, r²SCAN single point, 2 runs (16 atoms): 7 s (24 k-points) and 14 s (112 k-points) on 4 vCPUs (AMD EPYC).", "Our DFT code, r²SCAN single point with band energies, 2 runs (16 atoms, 80 k-points): 9 s (bands at 52 k-points) and 12 s (bands at 103 k-points) on 16 vCPUs (AMD EPYC).", "Our DFT code, r²SCAN single point with band energies, 2 runs (16 atoms): 16 s (80 k-points, bands at 22 k-points) and 18 s (64 k-points, bands at 4 k-points) on 4 vCPUs (AMD EPYC).", "Our DFT code, HSE06 single point with band energies (16 atoms, 64 k-points, bands at 5 k-points): 2.5 min on 32 vCPUs (AMD EPYC).", "Our DFT code, r²SCAN DFPT Γ-point phonons, permittivity and Born charges with their ground state (16 atoms, 80 k-points, 288-point k-mesh for the density and further k-points of its own for the field's response): 4.0 min on 16 vCPUs (AMD EPYC).", "pydefect, finite-size charge corrections, 15 runs: 2 to 4 s each on 4 vCPUs, summing to 44 s.", "Its runs, timed or not, include those on the perfect crystal, and the semilocal search for the defect's structures."]}}